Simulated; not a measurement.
{"material": "amorphous Ta₆₇Hf₂₃Nb₁₀ oxide", "family": "optical oxide films and glasses", "design": {"base": "Ta", "second": "Hf", "second_percent": 23, "third": "Nb", "third_percent": 10, "fourth": null, "fourth_percent": 0}, "nominal_atomic_percent": {"Hf": 6.79, "Nb": 2.95, "O": 70.46, "Ta": 19.79}, "method": "One cell of this glass, which learned potentials quenched from the melt and DFT then relaxed. One cell's values scatter about the glass's. Springs kept the hot anions from pairing. So fast a quench leaves more disorder than a real glass has, and the composition may really crystallise or unmix. VASP then calculated the cells in r²SCAN+rVV10 at one k-point, without spin. A cell counts as relaxed if no force is over 0.15 eV/Å. A learned potential proposes how the ions follow a strain or a field, and directions in which it slides are pinned. That can leave one cell's modulus a fifth too high. The moduli are Voigt's averages, an upper bound. Neighbours are counted within 1.32 times the cation's usual distance to its three nearest anions, and their means are over the cations. The mean bond length averages each kind of bond's median. The formation energy is from the elements' crystals and molecules, whose runs had their own cutoff and k-meshes, with no correction. The electrons' responses are plain r²SCAN's. The spectrum is of independent electrons on a finer mesh, with the empty bands raised by HSE06's shift. Tauc's line is fitted where α is 30,000 to 200,000 per cm, and no gap is given where it ends well below the cells' lowest transitions. The index is at 633 nm, from ε∞ in a finite field, with that spectrum's dispersion.", "check_against_measurements": {"summary": "Against measurements on dense films and bulk glasses of oxides and oxynitrides, this method's mean error, and its root-mean-square error in a change, were: density 1% low and 5% (45 cases); Young's modulus 18% low and 21% (29 cases); index 1% high and 3% (34 cases); dielectric constant κ 3% low and 37% (76 cases); Tauc gap 13% low and 23% (31 cases, and 1 with no value). Over amorphous materials of all sorts, they were 1% high and 2% for 50 bond lengths, and 1% high and 13% for 53 coordination numbers. No formation energy or thermal conductivity was compared.", "properties": {"density": {"bar": "met", "least_change_taken_as_resolved": "12%"}, "Young's modulus": {"bar": "missed, with an error in a change of 21% (23% among films), against a bar of 11% and 64% for predicting no change", "least_change_taken_as_resolved": "26%"}, "refractive index": {"bar": "missed, with an error in a change of 4.1% among films, against a bar of 3.5% and 19% for predicting no change", "least_change_taken_as_resolved": "7%"}, "dielectric constant κ": {"bar": "missed, with an error in a change of 37% (45% among films), against a bar of 15% and 90% for predicting no change", "least_change_taken_as_resolved": "57%"}, "Tauc gap": {"bar": "missed, with an error in a change of 23%, against a bar of 9% and 39% for predicting no change", "least_change_taken_as_resolved": "26%"}, "mean bond length": {"bar": "missed, with an error in a change of 2.7% among films, against a bar of 2% and 22% for predicting no change", "least_change_taken_as_resolved": "4%"}, "mean coordination number": {"bar": "missed, with an error in a change of 13% (15% among films), against a bar of 10% and 69% for predicting no change", "least_change_taken_as_resolved": "17%"}}}, "atoms_in_the_cell": {"Hf": 6, "Nb": 3, "O": 72, "Ta": 21}, "density_g_per_cm3": 7.605, "youngs_modulus_gpa": 110.362, "mean_coordination": 5.8, "mean_bond_length_angstrom": 1.987, "formation_energy_ev_per_atom": -3.14, "bulk_modulus_gpa": 79.749, "shear_modulus_gpa": 43.472, "failures": [], "structure_from_the_learned_potential": {"cubic_cell_side_angstrom": 11.233, "positions_angstrom": {"Hf": [[2.958, 10.851, 8.456], [2.852, 9.765, 2.577], [5.576, 8.923, 8.577], [0.488, 6.339, 9.668], [5.908, 8.812, 3.889], [9.785, 1.78, 7.06]], "Nb": [[2.166, 3.114, 8.698], [10.085, 6.904, 6.854], [4.925, 4.171, 10.902]], "O": [[1.498, 10.27, 3.99], [6.349, 10.473, 5.009], [3.515, 5.903, 6.204], [8.298, 1.613, 1.232], [8.321, 0.308, 6.826], [4.535, 5.327, 3.431], [11.116, 3.946, 2.216], [1.339, 9.621, 1.219], [0.66, 6.459, 7.616], [3.791, 8.846, 4.299], [11.065, 7.799, 2.256], [6.919, 4.84, 9.605], [1.446, 1.788, 4.687], [10.716, 5.823, 0.212], [10.363, 7.915, 5.299], [10.716, 1.302, 2.695], [6.226, 2.022, 3.531], [7.171, 9.363, 7.369], [10.764, 0.476, 5.907], [7.883, 8.305, 4.088], [9.69, 5.951, 8.969], [1.759, 7.271, 5.301], [4.981, 10.381, 2.758], [3.941, 3.667, 9.212], [6.989, 11.213, 9.096], [7.045, 4.845, 4.589], [10.081, 10.15, 3.708], [10.528, 10.893, 11.139], [9.757, 8.602, 7.737], [8.351, 9.124, 10.004], [0.134, 2.172, 8.303], [3.63, 8.301, 1.319], [6.675, 10.423, 0.421], [8.599, 5.986, 6.251], [4.365, 0.233, 9.988], [6.053, 1.882, 7.048], [6.112, 2.53, 9.968], [6.336, 8.154, 2.022], [3.667, 9.122, 9.558], [3.516, 3.922, 0.84], [8.009, 6.742, 0.199], [8.639, 3.542, 2.962], [1.837, 5.818, 1.987], [1.232, 4.409, 9.556], [9.029, 8.95, 1.489], [6.251, 4.123, 1.091], [3.482, 2.696, 3.187], [5.438, 7.213, 5.131], [4.679, 7.682, 7.507], [2.971, 0.441, 2.045], [2.925, 1.382, 7.261], [8.398, 3.006, 8.089], [5.849, 8.147, 10.426], [2.671, 9.385, 6.96], [9.801, 0.335, 8.755], [11.136, 2.127, 11.215], [1.112, 10.527, 9.12], [2.094, 1.503, 9.728], [4.126, 0.8, 4.8], [1.912, 4.565, 4.253], [11.093, 8.171, 10.393], [9.39, 3.12, 5.553], [9.015, 3.876, 0.201], [6.092, 4.752, 7.081], [5.536, 1.556, 1.15], [10.869, 5.306, 5.609], [4.888, 10.562, 7.542], [4.706, 5.964, 10.818], [4.354, 3.58, 5.48], [2.256, 6.889, 10.359], [1.973, 3.764, 6.857], [9.709, 6.003, 3.359]], "Ta": [[1.544, 5.448, 5.859], [7.326, 8.611, 0.545], [3.83, 7.72, 10.85], [10.078, 2.55, 1.43], [8.552, 5.336, 10.397], [0.212, 0.34, 4.196], [3.423, 7.987, 5.976], [9.639, 8.378, 3.603], [6.45, 0.02, 6.654], [0.197, 0.793, 9.786], [7.12, 2.775, 2.107], [10.882, 9.218, 0.626], [6.623, 3.318, 8.193], [3.117, 4.474, 2.71], [8.944, 4.717, 4.697], [5.991, 0.632, 10.611], [4.584, 1.006, 2.835], [11.204, 5.833, 1.985], [5.303, 5.265, 5.397], [3.085, 2.162, 5.511], [8.695, 10.005, 8.449]]}}, "structure_relaxed_by_dft": {"cubic_cell_side_angstrom": 11.122, "positions_angstrom": {"Hf": [[2.942, 10.81, 8.467], [2.669, 9.623, 2.586], [5.637, 8.953, 8.56], [0.545, 6.241, 9.485], [5.808, 8.637, 3.654], [9.569, 1.851, 6.955]], "Nb": [[2.27, 3.02, 8.664], [10.006, 6.974, 6.699], [4.914, 4.087, 10.975]], "O": [[1.305, 9.926, 4.046], [6.103, 10.525, 4.496], [3.504, 5.896, 6.262], [8.227, 1.575, 1.3], [7.942, 0.549, 6.639], [4.512, 5.248, 3.462], [11.055, 3.926, 2.178], [1.19, 9.984, 1.179], [0.682, 6.421, 7.418], [3.752, 8.852, 4.281], [11.102, 7.8, 2.146], [6.716, 4.863, 9.673], [1.475, 1.597, 4.735], [10.765, 5.729, 0.15], [10.324, 7.92, 5.128], [10.679, 1.309, 2.706], [6.356, 1.919, 3.839], [6.921, 9.519, 6.953], [10.458, 0.447, 5.823], [7.775, 8.229, 3.932], [9.644, 5.904, 8.759], [1.842, 7.15, 5.074], [4.825, 10.024, 2.42], [4.058, 3.61, 9.154], [6.923, 0.007, 9.125], [6.999, 4.824, 4.496], [9.848, 10.113, 3.523], [10.103, 10.672, 10.753], [9.569, 8.63, 7.543], [7.749, 8.812, 9.439], [0.091, 2.159, 8.172], [3.155, 8.141, 1.219], [6.683, 10.185, 0.439], [8.543, 6.036, 6.097], [4.352, 0.349, 10.036], [5.84, 1.974, 7.146], [6.15, 2.516, 10.109], [6.217, 7.816, 1.843], [3.729, 9.157, 9.517], [3.502, 3.548, 0.937], [8.113, 6.602, 0.12], [8.653, 3.528, 2.921], [1.933, 5.667, 2.125], [1.259, 4.315, 9.459], [8.941, 8.762, 1.345], [6.178, 4.028, 1.306], [3.735, 2.556, 3.439], [5.377, 7.206, 5.055], [4.772, 7.717, 7.434], [2.975, 0.439, 2.644], [2.881, 1.467, 7.28], [8.252, 3.082, 8.126], [5.682, 7.847, 10.319], [2.65, 9.293, 6.947], [9.574, 0.38, 8.496], [11.037, 1.952, 11.119], [1.033, 10.41, 8.929], [2.043, 1.433, 9.685], [4.318, 0.875, 5.206], [2.058, 4.193, 4.379], [0.058, 8.081, 10.272], [9.299, 3.181, 5.481], [9.024, 3.778, 0.097], [6.151, 4.851, 7.109], [5.585, 1.372, 1.476], [10.814, 5.3, 5.369], [4.818, 10.592, 7.5], [4.481, 5.829, 11.111], [4.447, 3.624, 5.592], [2.42, 6.769, 9.738], [2.026, 3.735, 6.829], [9.615, 6.044, 3.184]], "Ta": [[1.568, 5.433, 5.796], [7.221, 8.363, 0.4], [3.742, 7.617, 10.705], [10.0, 2.508, 1.426], [8.519, 5.197, 10.163], [0.176, 0.259, 4.19], [3.452, 7.948, 5.955], [9.531, 8.318, 3.421], [6.05, 0.23, 6.269], [0.081, 0.759, 9.582], [7.053, 2.67, 2.303], [10.774, 9.191, 0.542], [6.446, 3.358, 8.248], [3.179, 4.255, 2.76], [8.908, 4.754, 4.571], [6.001, 0.634, 10.676], [4.776, 0.688, 3.196], [0.074, 5.805, 1.935], [5.34, 5.275, 5.428], [3.009, 2.36, 5.5], [8.384, 10.038, 8.112]]}}, "run_times": ["melt and quench on the learned potential PET-MAD-S 1.6 (with VASP's single points, to correct its pressure), 6 runs (98 to 102 atoms): 3,206 to 7,614 s each on 4 vCPUs (AMD EPYC, Intel Xeon).", "r²SCAN+rVV10 relaxation in VASP, 6 runs (98 to 102 atoms): 358 to 2,519 s each on 16 vCPUs (AMD EPYC, Intel Xeon).", "r²SCAN response to a field in VASP, 4 runs (98 to 102 atoms): 2,877 to 3,300 s each on 16 vCPUs (AMD EPYC).", "r²SCAN response to a field in VASP (again, by damped steps, as the Born charges had missed their sum rule) (98 atoms): 5,937 s on 16 vCPUs (AMD EPYC).", "r²SCAN+rVV10 force constants in VASP, 4 runs (98 to 102 atoms): 765 to 1,217 s each on 16 vCPUs (AMD EPYC, Intel Xeon).", "r²SCAN+rVV10 elastic constants in VASP, 6 runs (98 to 102 atoms): 1,037 to 4,255 s each on 16 vCPUs (AMD EPYC, Intel Xeon).", "HSE06 levels in VASP, 4 runs (98 to 102 atoms): 275 to 337 s each on 16 vCPUs (AMD EPYC, Intel Xeon).", "r²SCAN optical spectrum in VASP, 4 runs (98 to 102 atoms): 780 to 1,160 s each on 16 vCPUs (AMD EPYC, Intel Xeon).", "r²SCAN response to a field in VASP (again, by damped steps, as the Born charges had missed their sum rule), with no result: 6,774 s on 16 vCPUs (AMD EPYC)."]}